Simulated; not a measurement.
{"guest": "Al", "face": "Ti₅Si₃(0001)", "about": "Al in place of Si, from the face inwards. That bears on whether it gathers at the face of a growing film of Ti5Si3, or is buried in it. The face was cut from the crystal with a = 7.44, c = 5.10 Å, with Si and Ti outermost. In r²SCAN+rVV10 a thinner clean slab has a lower magnetic state, which isn't used.", "method": "Plane-wave PAW DFT in VASP 6.6.1, with its usual datasets at 450 eV. rev-vdW-DF2 made the structures, from the proposals of the learned potential PET-MAD. RPBE, BEEF-vdW and r²SCAN+rVV10 are single points on those, with all lengths scaled to each one's own lattice. The face is an ideal one, in a small cell with no other defect, and energies are electronic unless they say otherwise. The slab is Ti28Si18, 12.8 Å thick with its lowest 16 atoms held, in a cell of 0.48 nm² by 26.3 Å. Its k-mesh is 3×3 for structures and 5×5 for energies, which are extrapolated from a Gaussian smearing of 0.2 eV, and have a dipole correction. The slab's runs have no spin, and each state was tested for a magnet from one start in rev-vdW-DF2. Against rev-vdW-DF2's, lengths are +1.1% in RPBE, +0.2% in BEEF-vdW, +0.0% in r²SCAN+rVV10. The guest is counted from solid Al, and the atom that it replaces from solid Si, which needn't be in equilibrium with this compound.", "search": "One Si atom was replaced in each of 3 of its planes. At each site, PET-MAD relaxed 32 starts up to 1.5 Å off the site, and DFT the lowest one or two that stayed within 2.4 Å of it and left the other atoms on theirs. Any structure in which whole planes of the film had slid was set aside, even if lower, since these values are for the unfaulted film. The guest may be lower between the atoms, on top of the face, or where a neighbour has filled the site, none of which is sought here, and nor is any barrier.", "known_errors": ["Our check against measurements, mostly quoted ones, had only lone atoms in pure metals, with no halogen and only two on a lattice site. It added the interstitials' zero-point energies. For the deepest H's energy against the enthalpy of solution in the bulk, in 14 cases (H), rev-vdW-DF2 was off by a mean 0.11 eV (24% of their mean size), and by 21% in the changes between them, which met our mark. The first figure is 42% in RPBE, 52% in BEEF-vdW and 23% in r²SCAN+rVV10. For the face's state against the deepest, beside the enthalpy of segregation, in 15 cases (C, S, Si and H), rev-vdW-DF2 was off by a mean 0.29 eV (23% of their mean size), and by 56% in the changes between them, which missed our mark. The first figure is 25% in RPBE, 25% in BEEF-vdW and 30% in r²SCAN+rVV10. Those on a lattice site were off by 0.70 eV (50%) and 0.75 eV (79%), against measurements that we had marked beforehand as weak.", "In random samples, the differences between a case's states and tops moved by a mean 0.01 eV (1% of their mean size) and at most 0.10 eV, in 174 cases, with two more k-points each way in rev-vdW-DF2. Lone atoms' formation energies then moved by a mean 0.01 eV (1% of their mean size) and at most 0.14 eV, in 171 cases. The Bader charges' grid wasn't tested.", "Our DFT code, a second code with its own datasets, differed on the energies between states and tops by a mean 0.02 eV (1% of their mean size) and at most 0.14 eV, in 122 cases, and in r²SCAN+rVV10 by a mean 0.02 eV (1% of their mean size) and at most 0.15 eV, in 122 cases. It didn't repeat the formation energies.", "On lattice sites, a larger slab moved those differences in rev-vdW-DF2 by a mean 0.11 eV (13% of their mean size) and at most 0.53 eV, in 18 cases, and the formation energies by a mean 0.09 eV (5% of their mean size) and at most 0.59 eV, in 20 cases.", "Between the atoms, a larger slab moved those differences in rev-vdW-DF2 by a mean 0.08 eV (4% of their mean size) and at most 0.37 eV, in 9 cases, and the formation energies by a mean 0.05 eV (4% of their mean size) and at most 0.20 eV, in 9 cases.", "With three times the starts, on the same potential, 1 of 119 states and 1 of 15 tops were new or over 0.05 eV lower."], "sites": [{"site_under_the_outermost_atoms_Å": 0.0, "the_guest_lies": "in the site", "formation_energy_eV": {"rev-vdW-DF2": 1.27, "RPBE": 1.31, "BEEF-vdW": 1.3, "r²SCAN+rVV10": 1.39, "range": "0.12 eV, 9% of their mean size", "signs": "agree"}, "energy_over_that_at_5.1_Å_eV": {"rev-vdW-DF2": -0.09, "RPBE": 0.04, "BEEF-vdW": -0.02, "r²SCAN+rVV10": 0.03, "range": "0.13 eV, of values near zero", "signs": "differ"}, "in_rev-vdW-DF2": {"move_off_the_site_Å": 0.4, "height_over_the_clean_face's_outermost_atoms_Å": 0.39, "nearest_neighbours_Å": {"Ti": [2.67, 2.67, 2.67, 2.67, 2.89, 3.14]}, "bader_charge_e": -0.72, "largest_move_of_a_film_atom_Å": 0.22, "it_and_its_neighbours_Å": "Al 0.00 0.00 0.39; Ti -1.38 -1.70 -1.14; Ti 2.16 0.34 -1.14; Ti -2.43 0.95 -0.19; Ti 0.39 2.58 -0.19; Ti 1.41 -2.44 -0.26; Ti -0.56 0.98 -2.54"}}, {"site_under_the_outermost_atoms_Å": 2.6, "the_guest_lies": "in the site", "formation_energy_eV": {"rev-vdW-DF2": 1.29, "RPBE": 1.2, "BEEF-vdW": 1.24, "r²SCAN+rVV10": 1.28, "range": "0.09 eV, 7% of their mean size", "signs": "agree"}, "energy_over_that_at_5.1_Å_eV": {"rev-vdW-DF2": -0.07, "RPBE": -0.07, "BEEF-vdW": -0.07, "r²SCAN+rVV10": -0.09, "range": "0.02 eV, of values near zero", "signs": "agree"}, "in_rev-vdW-DF2": {"move_off_the_site_Å": 0.05, "height_over_the_clean_face's_outermost_atoms_Å": -2.55, "nearest_neighbours_Å": {"Ti": [2.64, 2.64, 2.65, 2.65, 2.67, 2.7, 2.75, 2.75, 2.86], "Si": [2.91, 2.93]}, "bader_charge_e": -0.9, "largest_move_of_a_film_atom_Å": 0.09, "it_and_its_neighbours_Å": "Al 0.00 0.00 -2.55; Ti -2.10 1.60 -2.57; Ti -2.10 -1.60 -2.57; Ti 0.74 2.19 -3.86; Ti 0.74 -2.19 -3.86; Ti -1.13 0.00 -0.14; Ti 2.70 0.00 -2.60; Ti 0.73 -2.21 -1.09; Ti 0.74 2.21 -1.09; Ti -1.17 0.00 -5.16; Si 1.54 0.00 -0.08; Si 1.51 0.00 -5.07"}}, {"site_under_the_outermost_atoms_Å": 5.1, "the_guest_lies": "in the site", "formation_energy_eV": {"rev-vdW-DF2": 1.36, "RPBE": 1.27, "BEEF-vdW": 1.32, "r²SCAN+rVV10": 1.36, "range": "0.09 eV, 7% of their mean size", "signs": "agree"}, "in_rev-vdW-DF2": {"move_off_the_site_Å": 0.04, "height_over_the_clean_face's_outermost_atoms_Å": -5.1, "nearest_neighbours_Å": {"Ti": [2.61, 2.61, 2.66, 2.66, 2.66, 2.66, 2.7, 2.83, 2.85], "Si": [2.9, 2.96]}, "bader_charge_e": -0.92, "largest_move_of_a_film_atom_Å": 0.08, "it_and_its_neighbours_Å": "Al 0.00 0.00 -5.10; Ti -2.43 0.97 -5.10; Ti 0.37 2.59 -5.10; Ti -1.52 -1.78 -3.82; Ti 2.30 0.43 -3.82; Ti -1.51 -1.76 -6.41; Ti 2.28 0.42 -6.41; Ti 1.35 -2.34 -5.12; Ti -0.57 0.99 -2.51; Ti -0.57 0.99 -7.71; Si 0.77 -1.33 -2.63; Si 0.77 -1.34 -7.62"}}], "run_times": ["rev-vdW-DF2 single points on a crystal at several volumes in VASP, 3 runs (1 to 16 atoms): 364 to 1,258 s each on 16 vCPUs (AMD EPYC, Intel Xeon).", "RPBE single points on a crystal at several volumes in VASP, 3 runs (1 to 16 atoms): 19 to 595 s each on 16 vCPUs (AMD EPYC).", "BEEF-vdW single points on a crystal at several volumes in VASP, 3 runs (1 to 16 atoms): 347 to 1,285 s each on 16 vCPUs (AMD EPYC, Intel Xeon).", "r²SCAN+rVV10 single points on a crystal at several volumes in VASP, 3 runs (1 to 16 atoms): 100 to 1,272 s each on 16 vCPUs (AMD EPYC, Intel Xeon).", "a search with the learned potential PET-MAD, 4 runs (46 atoms): 36 to 69 s each on 16 vCPUs (AMD EPYC).", "rev-vdW-DF2 relaxation of a slab in VASP, with the learned potential PET-MAD choosing the steps, 5 runs (46 atoms): 773 to 1,673 s each on 16 vCPUs (AMD EPYC, Intel Xeon).", "rev-vdW-DF2 single point on a slab in VASP, with Bader's charges by critic2, 4 runs (46 atoms): 569 to 1,152 s each on 16 vCPUs (AMD EPYC, Intel Xeon).", "RPBE, BEEF-vdW and r²SCAN+rVV10 single points on a slab in VASP, 4 runs (46 atoms): 3,816 to 4,934 s each on 16 vCPUs (AMD EPYC, Intel Xeon).", "rev-vdW-DF2 test for spin in VASP, 4 runs (46 atoms): 1,193 to 9,578 s each on 16 vCPUs (AMD EPYC, Intel Xeon)."]}